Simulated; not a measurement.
{"series": "Loss of NEt2 from P(NEt2)Z2 as a radical, in the gas", "what_changes": "the ligand Z, which stays", "about": "These values are gathered from the members' own records, and the series may have further members that aren't given here. A pair of members is compared in the methods that have both. The methods disagree on it if two put it in opposite orders, each by more than any stated margin, and it's otherwise too close to tell if one is within that margin. Signs are counted likewise. A percentage is null where the mean size is within the margin. Agreement between methods doesn't show that they're right.", "quantities": [{"quantity": "the reaction's enthalpy at 298 K, in kJ/mol", "methods_and_checks": ["Single points, in Gaussian bases, on PBE0-D3(BJ) structures, with shared vibrational and spin–orbit terms. CCSD(T) is in a triple-zeta basis, with MP2's correction to quadruple zeta. A member may never have been made. The check that follows covers only the members that are marked as within it. On 36 measured main-group bond enthalpies (nearly all to H, halogens or alkyls, and none of them to Ga or In), ωB97M-V is off by a mean of 10 kJ/mol (3.1%), and passes the marks that were set beforehand."], "members": [{"member": "PH2(NEt2) (Z = H)", "ωB97M-V": 274.1, "PBE0-D3(BJ)": 259.1, "r²SCAN-D4": 239.8, "ωB97M(2)": 278.1, "CCSD(T)": 270.3}, {"member": "PMe2(NEt2) (Z = Me)", "ωB97M-V": 290.3, "PBE0-D3(BJ)": 271.8, "r²SCAN-D4": 252.5, "ωB97M(2)": 294.8, "CCSD(T)": 288.5}, {"member": "PCl2(NEt2) (Z = Cl)", "ωB97M-V": 303.8, "PBE0-D3(BJ)": 287.0, "r²SCAN-D4": 270.1, "ωB97M(2)": 310.1, "CCSD(T)": 303.4}, {"member": "P(NEt2)3 (Z = NEt2, diethylamido)", "ωB97M-V": 281.4, "PBE0-D3(BJ)": 261.8, "r²SCAN-D4": 242.1, "ωB97M(2)": 284.6, "CCSD(T)": 282.3}], "agreement": {"margin": 4.0, "all methods": {"on_each_member's_sign": {"agree": 4, "disagree": 0}, "on_each_pair's_order": {"agree": 5, "disagree": 0, "too_close_to_tell": 1}}, "PBE0-D3(BJ) against ωB97M-V": {"on_each_member's_sign": {"agree": 4, "disagree": 0}, "on_each_pair's_order": {"agree": 5, "disagree": 0, "too_close_to_tell": 1}, "mean_difference": -17.5, "mean_absolute_difference_as_percent_of_the_mean_size": 6.1, "mean_absolute_difference_in_changes_between_members_as_percent_of_their_mean_size": 15.8}, "r²SCAN-D4 against ωB97M-V": {"on_each_member's_sign": {"agree": 4, "disagree": 0}, "on_each_pair's_order": {"agree": 5, "disagree": 0, "too_close_to_tell": 1}, "mean_difference": -36.3, "mean_absolute_difference_as_percent_of_the_mean_size": 12.6, "mean_absolute_difference_in_changes_between_members_as_percent_of_their_mean_size": 20.7}, "ωB97M(2) against ωB97M-V": {"on_each_member's_sign": {"agree": 4, "disagree": 0}, "on_each_pair's_order": {"agree": 6, "disagree": 0}, "mean_difference": 4.5, "mean_absolute_difference_as_percent_of_the_mean_size": 1.6, "mean_absolute_difference_in_changes_between_members_as_percent_of_their_mean_size": 10.0}, "CCSD(T) against ωB97M-V": {"on_each_member's_sign": {"agree": 4, "disagree": 0}, "on_each_pair's_order": {"agree": 6, "disagree": 0}, "mean_difference": -1.28, "mean_absolute_difference_as_percent_of_the_mean_size": 0.6, "mean_absolute_difference_in_changes_between_members_as_percent_of_their_mean_size": 15.8}}}, {"quantity": "the length of the bond that breaks, in Å", "methods_and_checks": ["Relaxed in PBE0-D3(BJ), in the DFT code. On 33 measured gas-phase bond lengths, PBE0-D3(BJ) is off by a mean of 0.009 Å (0.5%), and passes the marks that were set beforehand."], "members": [{"member": "PH2(NEt2) (Z = H)", "PBE0-D3(BJ)": 1.7}, {"member": "PMe2(NEt2) (Z = Me)", "PBE0-D3(BJ)": 1.694}, {"member": "PCl2(NEt2) (Z = Cl)", "PBE0-D3(BJ)": 1.649}, {"member": "P(NEt2)3 (Z = NEt2, diethylamido)", "PBE0-D3(BJ)": 1.735}]}]}